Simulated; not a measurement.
{"formula": "Ba6In5N", "space_group": "R-3c", "property": "phonon-limited electrical resistivity", "method": {"name": "An attempt at harmonic phonons and their coupling to each spin's electrons by linear response in PBEsol, without spin–orbit coupling", "program": "dft", "known_error": "It leaves out magnons and disorder of the spins, and in our tests it gave 0.24 to 0.79 times the measured resistivities of seven magnets that are ordered at 300 K, and Fe's current a polarisation of 21%, against 77% measured in a film (arXiv:2412.20531)."}, "notes": ["It's in PBEsol since we don't run r²SCAN's linear response on magnets."], "caution": "The crystal's structure or ground state is in some doubt; see the notes after the results.", "values": {"resistivity_300K_microohm_cm": null}, "structure": {"cell": {"a": 8.276, "c": 44.361}, "sites": [["Ba", "36f", 0.0178, 0.4505, 0.2016], ["In", "12c", 0, 0, 0.1937], ["In", "18e", 0.7858, 0, 0.25], ["N", "6b", 0, 0, 0]], "relaxed_in": "r²SCAN", "starting_structure": "a measured one from the Crystallography Open Database"}, "ground_state": {"method": "r²SCAN", "program": "dft", "energy_above_hull_meV_per_atom": 0, "magnetic_order": "ferromagnetic", "kind_of_order_is_decided_in_this_method": false}, "notes_on_the_results": {"notes": ["No value is given. PBEsol loses its moments, so the response would be of another state than the ground state's. Either state may be the real one.", "The remaining notes are on the crystal's structure and ground state.", "The magnetic order is undecided, since a rougher run with opposed spins, which are slight within the atomic spheres, ended near or below parallel spins and wasn't followed up. DFT often gives a metal weak moments that the real one lacks, so this one's may not be real."]}, "run_times": {"this_property": ["PBEsol single point (24 atoms, 16 k-points, spin-polarised): 40 s on 4 vCPUs (AMD EPYC).", "PBEsol single point, 2 runs (24 atoms, 108 k-points): 11 s and 23 s (spin-polarised) on 16 vCPUs (AMD EPYC).", "PBEsol relaxation (24 atoms, 49 k-points, 6 steps): 18 s on 16 vCPUs (AMD EPYC).", "Together these used 17 vCPU-minutes."]}}